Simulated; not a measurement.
{"material": "amorphous SiO₂/largely crystalline HfO₂ with an oxide layer of 50% La and 50% Nb", "family": "dipole layers between amorphous silica and largely crystalline hafnia", "design": {"dopant": "La", "codopant": "Nb", "share": 50}, "added_cations_1e14_per_cm2": {"La": 3.63, "Nb": 3.63}, "method": "Learned potentials made this structure. NEP89 quenched the two films, and PET-MAD relaxed them, and then, with every mass set to 25 u, melted the middle of the stack at 5000 K, held it at 3200 K for 4.5 ps, cooled it to 1400 K in 9 ps and then to 100 K, and relaxed it. r²SCAN at 500 eV (PAW, Γ point, dipole correction) then relaxed it for up to 12 steps, towards 0.12 eV/Å. Atoms tagged 0 stayed where the potentials put them, and those tagged 2 moved as one body. The undoped stacks' and crystalline oxides' values were calculated beforehand in the DFT code, with the same PAW files. A threshold shift is the vacuum step of a blank, which is the same stack with a layer of HfO₂, less this stack's.", "check_against_measurements": "This method missed its check: for six elements, differences between mean shifts were 0.32 V off, where 0.25 was allowed and predicting no change gives 0.44. That supports a large change's direction, and not its size. The other quantities are unchecked. No measured shift was compared for Nb.", "limits": "There is no silicon channel, gate metal or fixed charge, and the layer was put at the interface by hand. The potentials have no explicit long-range electrostatics. PET-MAD's energies favour large dipoles more than r²SCAN's do, so it probably exaggerates differences between layers. The slab's free faces can set its gap. The melt's height is fixed by an assumed volume for each oxide, which the added thickness mostly repeats.", "note": "This is one small glass. Its step scatters from glass to glass by 0.6 to 1.2 V, depending on the layer, so only the mean of many is a prediction. A state's shares are as the DFT code divides it among the atoms, and another division would give other shares.", "zero_of_the_shifts": "The blank only adds HfO₂ to HfO₂, which should shift nothing, yet its vacuum step lies 0.26 ± 0.05 V from that of the stack with no layer, for an unknown cause. So the zero of these shifts is unsure by about that much, and those from the blank were mostly more negative than the measured ones.", "threshold_shift_of_all_cells_V": {"mean": -0.347, "standard_error": 0.067, "cells": 127, "mean_from_the_stack_with_no_layer": -0.077}, "r2SCAN": {"vacuum_step_hafnia_less_silica_eV": -1.095, "slab_gap_eV": 3.383, "highest_filled_state_shares": {"Si": 0.02, "O": 0.94, "Hf": 0.02, "Nb": 0.0, "La": 0.01}, "lowest_empty_state_shares": {"Si": 0.01, "O": 0.33, "Hf": 0.06, "Nb": 0.57, "La": 0.03}, "threshold_shift_V": 0.474, "largest_force_left_eV_per_angstrom": 0.097, "dopants": {"La": {"effective_coordination_number": 5.89, "oxygen_bond_angstrom": 2.428, "share_of_its_oxygens_on_Si": 0.39, "share_of_its_oxygens_on_Hf": 0.52}, "Nb": {"effective_coordination_number": 4.91, "oxygen_bond_angstrom": 1.919, "share_of_its_oxygens_on_Si": 0.11, "share_of_its_oxygens_on_Hf": 0.63}}, "Si_O_Si_bridges": 43, "oxygens_on_one_Si": 10, "O_O_bonds": 0}, "structure_from_the_learned_potentials": {"cell_angstrom": [10.5, 10.5, 30.0], "elements": "Si O O Si Si O O O O Si O O O Si O Si O Si O O O O Si O Si Si Si Si O O Si O O O Si Si Si Si O O O O Si O O O Si O O O O O O O O Si O O O O O O O O O Si O Si O Si O Si O O O Hf O O Hf O Hf Hf Hf O O Hf Hf O Hf O O O Hf O Hf O O O O O Hf Hf O O Hf O Hf O O O O O O Hf Hf O O Hf O O O O O Hf O Hf O O O Hf O Hf O O O Hf Hf O O Hf O O O O O Nb O O O Nb O La La O La O O O O Nb Nb O O O O La O O", "tags": "011110101110101011011100011100110011010010000101001111111101111000100001212211212121211222211211112122212211112111122122121122222212211212112121111111111111111111111111", "positions_angstrom": [[6.169, 8.598, 8.628], [2.224, 10.036, 13.889], [9.727, 3.12, 9.92], [9.815, 9.827, 11.19], [7.194, 6.042, 11.54], [3.147, 6.063, 6.868], [3.15, 5.249, 10.654], [7.966, 6.501, 6.125], [5.321, 8.44, 10.014], [8.473, 8.074, 13.586], [3.909, 0.696, 15.809], [3.481, 0.656, 8.288], [8.753, 2.626, 15.735], [1.668, 5.991, 7.559], [5.645, 5.668, 11.536], [1.436, 3.488, 6.259], [0.785, 10.18, 11.709], [0.547, 3.202, 13.286], [7.749, 8.847, 8.819], [10.313, 1.769, 13.616], [4.333, 3.327, 11.795], [1.854, 7.005, 11.948], [9.06, 3.06, 6.605], [9.16, 4.525, 7.25], [2.323, 1.757, 8.476], [9.634, 4.332, 10.968], [4.241, 4.938, 11.822], [1.773, 6.114, 10.58], [2.502, 4.258, 5.246], [5.231, 5.897, 5.468], [8.703, 7.799, 9.522], [8.082, 4.778, 11.057], [0.892, 1.212, 8.998], [1.892, 6.64, 9.038], [4.911, 9.68, 11.032], [9.805, 1.474, 15.152], [6.396, 6.218, 6.612], [2.286, 10.23, 12.276], [6.425, 4.864, 7.55], [9.197, 1.808, 7.638], [7.705, 6.7, 12.966], [5.918, 7.503, 7.468], [6.14, 3.351, 6.973], [2.119, 2.193, 6.924], [5.834, 2.175, 8.042], [2.812, 2.675, 9.74], [3.899, 4.96, 5.896], [2.953, 1.185, 12.088], [10.445, 3.09, 5.665], [4.702, 3.563, 6.224], [3.329, 9.355, 11.396], [1.642, 3.264, 12.106], [0.295, 5.392, 10.612], [9.801, 4.02, 12.578], [5.802, 9.706, 12.35], [2.952, 2.593, 11.362], [9.054, 0.068, 15.264], [9.272, 0.575, 10.235], [7.493, 2.953, 6.09], [9.645, 7.235, 14.385], [7.624, 7.16, 10.514], [9.944, 8.509, 10.238], [1.854, 8.602, 16.441], [9.209, 6.753, 8.456], [0.376, 6.528, 6.638], [5.028, 0.92, 8.707], [8.932, 9.203, 12.485], [9.854, 1.72, 9.121], [5.696, 10.062, 8.207], [9.309, 6.097, 7.008], [1.32, 4.409, 7.619], [2.723, 6.795, 13.363], [7.407, 10.148, 22.936], [5.628, 6.273, 20.751], [2.153, 2.413, 24.702], [5.658, 3.784, 23.226], [2.269, 8.903, 21.167], [0.446, 8.871, 19.286], [3.909, 6.368, 24.329], [8.31, 0.599, 20.645], [2.157, 3.783, 23.228], [2.07, 10.264, 19.61], [9.156, 9.034, 23.229], [5.647, 3.304, 21.011], [5.66, 5.222, 24.752], [7.459, 2.357, 20.57], [0.682, 7.399, 20.716], [7.406, 7.622, 22.745], [0.409, 6.369, 24.329], [0.404, 7.621, 22.744], [9.157, 7.664, 24.702], [6.304, 1.673, 18.93], [2.063, 0.025, 15.848], [5.659, 10.473, 24.752], [7.507, 1.879, 17.288], [6.411, 0.16, 16.737], [9.728, 8.292, 16.819], [0.376, 3.623, 18.741], [2.154, 7.663, 24.704], [4.731, 7.971, 16.399], [2.156, 9.033, 23.23], [7.409, 6.369, 24.328], [3.902, 7.621, 22.746], [2.076, 1.223, 20.98], [0.407, 1.12, 24.326], [0.407, 10.147, 22.938], [0.539, 2.62, 20.546], [4.085, 6.295, 18.712], [9.854, 5.537, 16.679], [7.639, 6.094, 19.158], [0.403, 2.371, 22.742], [2.315, 6.375, 20.73], [0.696, 1.491, 16.011], [9.297, 5.011, 18.601], [7.212, 7.599, 20.545], [9.157, 10.472, 24.752], [3.9, 2.371, 22.743], [4.516, 1.182, 17.793], [0.409, 4.898, 22.939], [2.158, 10.472, 24.753], [2.214, 3.65, 21.063], [5.654, 2.414, 24.698], [4.1, 0.55, 19.706], [3.949, 7.466, 20.585], [2.16, 5.221, 24.754], [3.908, 1.12, 24.327], [9.154, 2.414, 24.698], [3.907, 4.898, 22.939], [5.655, 7.664, 24.7], [9.157, 3.785, 23.226], [3.79, 2.952, 18.603], [7.408, 1.121, 24.325], [3.906, 10.147, 22.939], [9.164, 3.382, 21.062], [5.666, 8.78, 21.036], [5.656, 9.035, 23.228], [3.748, 2.329, 20.632], [7.403, 2.373, 22.742], [5.685, 2.701, 16.545], [8.049, 9.402, 16.612], [9.158, 5.223, 24.752], [9.096, 8.593, 21.062], [7.408, 4.9, 22.936], [0.183, 0.838, 19.575], [5.078, 0.693, 10.324], [5.506, 4.354, 15.598], [6.829, 5.195, 16.523], [7.454, 8.571, 14.776], [8.822, 0.448, 17.822], [3.352, 7.408, 17.386], [2.464, 0.597, 17.797], [1.789, 3.874, 16.864], [5.12, 9.472, 14.446], [6.391, 4.323, 13.999], [8.63, 4.925, 14.659], [8.011, 3.386, 18.687], [0.787, 3.943, 14.68], [3.866, 5.022, 16.182], [3.306, 8.627, 18.847], [9.264, 9.939, 19.528], [0.454, 7.161, 16.014], [1.672, 6.245, 17.276], [3.538, 5.361, 13.22], [10.082, 5.966, 20.062], [7.817, 8.821, 18.776], [5.724, 4.784, 18.953], [1.645, 6.682, 14.573], [3.85, 7.842, 13.69]]}, "structure_after_r2SCAN": {"cell_angstrom": [10.5, 10.5, 30.0], "elements": "Si O O Si Si O O O O Si O O O Si O Si O Si O O O O Si O Si Si Si Si O O Si O O O Si Si Si Si O O O O Si O O O Si O O O O O O O O Si O O O O O O O O O Si O Si O Si O Si O O O Hf O O Hf O Hf Hf Hf O O Hf Hf O Hf O O O Hf O Hf O O O O O Hf Hf O O Hf O Hf O O O O O O Hf Hf O O Hf O O O O O Hf O Hf O O O Hf O Hf O O O Hf Hf O O Hf O O O O O Nb O O O Nb O La La O La O O O O Nb Nb O O O O La O O", "tags": "011110101110101011011100011100110011010010000101001111111101111000100001212211212121211222211211112122212211112111122122121122222212211212112121111111111111111111111111", "positions_angstrom": [[6.169, 8.598, 8.628], [2.333, 10.072, 13.863], [9.811, 3.147, 9.867], [9.972, 9.857, 11.143], [7.424, 6.097, 11.573], [3.147, 6.063, 6.868], [3.368, 5.329, 10.532], [7.966, 6.501, 6.125], [5.378, 8.439, 10.036], [8.84, 8.026, 13.587], [4.387, 0.578, 15.691], [3.481, 0.656, 8.288], [9.269, 2.731, 15.757], [1.668, 5.991, 7.559], [5.879, 5.723, 11.492], [1.436, 3.488, 6.259], [0.944, 10.254, 11.614], [0.782, 3.267, 13.209], [7.749, 8.847, 8.819], [10.691, 1.785, 13.569], [4.53, 3.377, 11.651], [2.063, 7.053, 11.89], [9.06, 3.06, 6.605], [9.16, 4.525, 7.25], [2.323, 1.757, 8.476], [9.786, 4.337, 10.938], [4.463, 4.993, 11.689], [1.937, 6.117, 10.564], [2.502, 4.258, 5.246], [5.231, 5.897, 5.468], [8.785, 7.866, 9.499], [8.272, 4.865, 10.985], [0.892, 1.212, 8.998], [1.892, 6.64, 9.038], [5.029, 9.72, 11.029], [10.219, 1.528, 15.114], [6.396, 6.218, 6.612], [2.414, 10.314, 12.265], [6.425, 4.864, 7.55], [9.197, 1.808, 7.638], [7.975, 6.68, 13.025], [5.918, 7.503, 7.468], [6.14, 3.351, 6.973], [2.119, 2.193, 6.924], [5.834, 2.175, 8.042], [2.868, 2.7, 9.696], [3.899, 4.96, 5.896], [3.066, 1.284, 12.107], [10.445, 3.09, 5.665], [4.702, 3.563, 6.224], [3.454, 9.444, 11.392], [1.873, 3.42, 12.046], [0.477, 5.375, 10.655], [9.942, 3.946, 12.528], [6.015, 9.789, 12.273], [3.121, 2.652, 11.305], [9.316, 0.216, 15.273], [9.307, 0.608, 10.268], [7.493, 2.953, 6.09], [10.033, 7.2, 14.342], [7.838, 7.308, 10.653], [10.072, 8.613, 10.095], [2.371, 8.615, 16.411], [9.209, 6.753, 8.456], [0.376, 6.528, 6.638], [5.028, 0.92, 8.707], [9.21, 9.165, 12.476], [9.854, 1.72, 9.121], [5.696, 10.062, 8.207], [9.309, 6.097, 7.008], [1.32, 4.409, 7.619], [3.028, 6.883, 13.238], [8.06, 10.188, 22.856], [6.229, 6.321, 20.638], [2.806, 2.452, 24.622], [6.31, 3.824, 23.146], [2.906, 8.957, 21.083], [1.07, 8.904, 19.184], [4.562, 6.407, 24.249], [8.914, 0.638, 20.576], [2.809, 3.822, 23.149], [2.682, 10.312, 19.53], [9.809, 9.074, 23.149], [6.287, 3.364, 20.952], [6.312, 5.262, 24.673], [8.077, 2.401, 20.494], [1.305, 7.457, 20.642], [8.058, 7.662, 22.665], [1.062, 6.409, 24.249], [1.057, 7.661, 22.665], [9.809, 7.704, 24.622], [6.872, 1.744, 18.9], [2.513, 0.021, 15.807], [6.311, 10.512, 24.672], [8.057, 1.862, 17.257], [6.859, 0.078, 16.851], [10.277, 8.424, 16.682], [0.99, 3.66, 18.712], [2.806, 7.702, 24.624], [5.188, 7.76, 16.212], [2.809, 9.073, 23.15], [8.061, 6.409, 24.248], [4.554, 7.661, 22.666], [2.719, 1.272, 20.89], [1.06, 1.16, 24.247], [1.059, 10.187, 22.859], [1.185, 2.658, 20.494], [4.628, 6.29, 18.592], [10.351, 5.606, 16.72], [8.233, 6.095, 19.075], [1.056, 2.41, 22.663], [2.936, 6.439, 20.631], [1.138, 1.504, 15.933], [9.892, 5.01, 18.642], [7.848, 7.61, 20.469], [9.809, 10.512, 24.672], [4.553, 2.41, 22.663], [5.081, 1.144, 17.702], [1.061, 4.938, 22.86], [2.81, 10.511, 24.673], [2.864, 3.686, 20.991], [6.307, 2.454, 24.618], [4.702, 0.563, 19.618], [4.579, 7.516, 20.494], [2.812, 5.261, 24.674], [4.56, 1.16, 24.247], [9.807, 2.454, 24.618], [4.56, 4.937, 22.859], [6.307, 7.703, 24.621], [9.81, 3.824, 23.147], [4.436, 2.965, 18.537], [8.06, 1.16, 24.245], [4.559, 10.186, 22.859], [9.794, 3.447, 20.962], [6.32, 8.814, 20.954], [6.309, 9.074, 23.148], [4.401, 2.365, 20.534], [8.055, 2.413, 22.662], [6.261, 2.537, 16.416], [8.505, 9.389, 16.624], [9.811, 5.262, 24.672], [9.737, 8.656, 21.001], [8.06, 4.939, 22.857], [0.785, 0.869, 19.541], [5.132, 0.733, 10.314], [5.935, 4.14, 15.437], [7.144, 5.154, 16.389], [7.885, 8.557, 14.809], [9.369, 0.438, 17.797], [3.849, 7.437, 17.336], [2.986, 0.702, 17.717], [2.195, 3.791, 16.712], [5.583, 9.395, 14.392], [6.842, 4.168, 13.868], [9.02, 4.962, 14.688], [8.604, 3.392, 18.602], [0.999, 4.05, 14.585], [4.182, 4.567, 15.817], [3.965, 8.71, 18.75], [9.882, 9.98, 19.474], [0.936, 7.167, 15.984], [2.242, 6.237, 17.164], [3.801, 5.444, 13.085], [10.635, 6.048, 20.079], [8.425, 8.798, 18.741], [6.301, 4.801, 18.834], [2.023, 6.746, 14.503], [4.132, 7.962, 13.526]]}, "run_times": ["melt and quench of 2 cells with the learned potential PET-MAD, 64 runs (168 atoms): 2,417 to 5,120 s each on 4 vCPUs (AMD EPYC, Intel Xeon).", "r²SCAN relaxation, 127 runs (168 atoms): 125 to 1,059 s each on 16 vCPUs (AMD EPYC, Intel Xeon).", "HSE06 single point, 4 runs (168 atoms): 414 to 1,059 s each on 16 vCPUs (AMD EPYC, Intel Xeon)."]}